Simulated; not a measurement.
{"property": "capture of carriers at a defect's level", "host": "crystalline InGaZnO₄, with Ga and Zn ordered in rows", "formula": "InGaZnO4", "space_group": "P2/m", "defect": "Si on a site of Ga next to an interstitial O", "symbol": "Si_Ga–O_i", "level": "(+1/0)", "method": "Every value is calculated by DFT, and not measured, in our plane-wave PAW DFT code. Each is under its method's name: the screened hybrid HSE06; DD-r²SCAN, which is r²SCAN with a share of 1/ε∞ = 0.247 of unscreened exact exchange; the middle-range hybrid HISS; or plain r²SCAN, whose gap is too narrow. The cell has 168 sites, on r²SCAN's lattice, with one mean-value k-point and smooth cutoffs centred on 510 eV (HSE06 and HISS) and 540 eV (DD-r²SCAN and r²SCAN). Each charge's start came from a search of many sites, shapes and spins in r²SCAN and HSE06, on an earlier build. HSE06 relaxed those starts. To find two states that a downhill path joins, one charge's structure is then given the other charge and relaxed. Each method relaxed both states at those spins, and followed each along the line through the minima, with closed shells kept unpolarised. Lower electronic states were searched for at both minima's structures, and not at the other points. The points take a looser SCF tolerance than the default, which moved a test's energy by under 0.2 meV. Where the carrier leaves its orbital on the defect, the difference of the two curves is extended as a straight line. Levels have Kumagai and Oba's correction (Phys. Rev. B 89, 195205), and count from that method's own band edges. The ions beyond the cell are added, as a second vibration that a point charge displaces, to the relaxation energies, Huang–Rhys factors, light, barriers and cross-sections. Cross-sections follow Alkauskas, Yan and Van de Walle (Phys. Rev. B 90, 075202), on each method's anharmonic curves. All take HSE06's electron–phonon coupling with the bands within 26 meV of the edge, uncorrected for the cell's charge, and a point charge's Sommerfeld factor at HSE06's harmonic mean mass. That analysis is by our own code. There is no spin–orbit coupling, dispersion term, vibrational entropy or narrowing of the gap by vibrations.", "lab_check": {"result": "This kind missed most of the marks that were set before it was compared with measurements. Only its levels passed. The figures are HSE06's, mostly for Si, Ge and GaN, and no gate oxide or silicon nitride was checked.", "levels": "Passed in HSE06 and DD-r²SCAN, and missed in the other two. 55 of 57 were found, and missed by 0.13 eV on average (10% of the gap), and by up to 0.67. DD-r²SCAN's missed by 0.13, HISS's by 0.18 and r²SCAN's by 0.28. Differences within a host missed by 0.14 eV, which is 90% of their mean size, though those over 0.2 eV had the right sign in 93% of pairs. The only three in oxides (Ga₂O₃ and ZnO) were all about 0.4 eV too shallow (34 to 71% of their depth). HSE06's gaps of GaN and AlN are 8% too narrow, and the other hybrids' 5 to 16% too wide. Oxides' gaps may be further off.", "relaxation_energies": "Missed. 20 were too large by 0.17 eV on average (53% of the measured mean), as an offset and not a factor, and the other hybrids' were larger still. In GaN about 0.07 eV of that comes from how the measured ones are defined. Changes within a host were good to 28%, and those over 0.1 eV had the right sign in 96% of pairs. Ten phonon energies were 37% too low, largely as they leave out the ions beyond the cell.", "light": "Missed. All 16 energies were too low, by 0.45 eV on average (17%; DD-r²SCAN's missed by 12% and HISS's by 11%) and by up to 1.3 in ZnO, though changes over 0.2 eV within a host all had the right sign. Ten widths in GaN were within 11% on average, but their order was unreliable.", "cross_sections": "Missed badly. 30 of 44 got a value. The 16 that release under three times their relaxation energy were off by a median factor of 10, and by up to 10⁵. The other 14 were off by a median factor of about 6,000, and by up to 10¹⁰ or more, nearly all too low, as were all 7 at attractive centres.", "barriers": "Missed. The cross-sections' own had a value for only 11, which missed by 0.02 eV on average, or as much as their size. Of the 16 classical barriers on the curves, 8 were under 0.1 eV, and the rest were 0.12 to 2.3 eV. So a high barrier or a small cross-section here doesn't show that the real capture is slow."}, "known_error": "A random sample, of 69 levels of 25 defects, was repeated in HSE06 in a cell about twice as large, at one k-point. In gaps over 2 eV the levels moved by 0.3% of the gap on average, the relaxation energies by 1.5% of their mean and the barriers by 5% of theirs. In narrower gaps those were 1.3%, 7% and 27%, the last mostly in a few cases. Cross-sections typically moved under twofold, but at worst by over 10⁵ (in Ge). By the later, fuller set of those repeats, about one in nine distances between the minima, and one in seven Huang–Rhys factors, moved by 10% or more. Searching 26 crossings in all coordinates changed their barriers by about 20% of their mean, and lowered 5 by over 0.1 eV. In a small cell, VASP's HSE06 repeated 172 sums of the two relaxation energies to 0.3% of their mean in the wider gaps, and to 0.5% in the narrower. In one more it ended in another electronic state, and was 55% higher. A barrier that rests on an extended curve is rough. Searching 61 defects again, with three times the random moves, found a lower state at 7 of their 183 stable charges (4%).", "definitions": "Q is the mass-weighted distance along the straight line from the higher charge's minimum (x = 0) to the lower's (x = 1). A charge's relaxation energy is its energy at the other's structure above its own minimum. Its phonon energy is from the cell's curvature along Q about that minimum, and its Huang–Rhys factor counts the phonons in its relaxation. A barrier on the curves is the least classical energy at which the two states meet, with the carrier at its band's edge. Tunnelling or a crossing off the line can make a real activation energy far lower, and a repulsive centre's field adds to it. Marcus's is (released − λ)²/4λ, for the mean relaxation energy λ, where the two are within twofold. A capture is inverted if it releases more than the final charge's relaxation energy. Light's energies are vertical ones, between the level and that band's edge. They're given where they lie in the gap and both charges keep the carrier on the defect, and don't show that it glows. A width is at half height, for a Gaussian. It takes one vibration along the line for all those in the cell, and so is narrower than they would give wherever soft and stiff ones both take part. A cross-section is for direct capture by many phonons alone, into one final structure, and is the coefficient over √(3kT/m), with the density-of-states mass. It leaves out capture through excited or hydrogen-like states, other vibrations, Auger capture and light, so a real one can be far larger. The carrier is taken to be in its band, though many oxides trap holes by themselves. A host's atom between the sites, with an empty site beside it, has sometimes just swung aside by about 1 Å, with its bonds whole. A small v is a vacancy.", "notes_with_values_in_HSE06_unless_they_name_another_method": ["Some of these results are doubtful; see the notes after them."], "band_gap_eV": {"HSE06": 3.02, "DD-r²SCAN": 4.08, "HISS": 4.04, "r²SCAN": 1.79}, "level_above_valence_band_eV": {"HSE06": 1.92, "DD-r²SCAN": 2.36, "HISS": 2.56, "r²SCAN": 0.69}, "distance_between_the_minima_u½Å": {"HSE06": 3.52, "DD-r²SCAN": 3.48, "HISS": 3.48, "r²SCAN": 4.32}, "longest_move_of_an_atom_Å": {"HSE06": 0.45, "DD-r²SCAN": 0.44, "HISS": 0.46, "r²SCAN": 0.62}, "part_of_each_relaxation_energy_from_ions_beyond_the_cell_eV": 0.26, "states": [{"charge": 1, "net_spin_μB": 0, "structure_in_HSE06": "One Si lies 0.32 Å from a 5-fold site of Ga, with 5 O at 1.65 to 1.78 Å. One O lies 0.93 Å from a 4-fold site of O, with 1 O at 1.46 Å, 1 Si at 1.76 Å and 1 Zn at 2.01 Å. Those two atoms are 1.76 Å apart. Of the host's other atoms, these have drawn apart: Zn–O from 2.00 to 3.02 Å.", "relaxation_energy_eV": {"HSE06": 2.44, "DD-r²SCAN": 2.61, "HISS": 3.0, "r²SCAN": 1.33}, "phonon_energy_meV": {"HSE06": 61, "DD-r²SCAN": 62, "HISS": 66, "r²SCAN": 45}, "Huang_Rhys_factor": {"HSE06": 40.0, "DD-r²SCAN": 42.0, "HISS": 45.0, "r²SCAN": 27.0}}, {"charge": 0, "net_spin_μB": 1, "structure_in_HSE06": "One O lies between the sites, with 1 Si at 1.70 Å, 2 Zn at 1.93 to 2.35 Å and 2 O at 2.02 to 2.31 Å. One Si lies on a 5-fold site of Ga, with 5 O at 1.70 to 1.74 Å. Those two atoms are 1.70 Å apart. Of the host's other atoms, these have drawn apart: Zn–O from 2.00 to 3.14 Å.", "relaxation_is_a_rough_one_from_an_extended_curve_in": "HSE06, DD-r²SCAN, HISS and r²SCAN", "relaxation_energy_eV": {"HSE06": 3.31, "DD-r²SCAN": 4.01, "HISS": 4.32, "r²SCAN": 3.1}, "phonon_energy_meV": {"HSE06": 41, "DD-r²SCAN": 43, "HISS": 44, "r²SCAN": 31}, "Huang_Rhys_factor": {"HSE06": 78.0, "DD-r²SCAN": 92.0, "HISS": 96.0, "r²SCAN": 95.0}}], "electron_capture": {"reaction": "Si_Ga–O_i(+1) + e⁻ → Si_Ga–O_i(0)", "centre": "attractive", "energy_released_eV": {"HSE06": 1.1, "DD-r²SCAN": 1.73, "HISS": 1.48, "r²SCAN": 1.1}, "barrier_rests_on_an_extended_curve_in": "HSE06", "barrier_on_the_curves_eV": {"HSE06": "0.2 to 0.5, by where the extension begins"}, "Marcus's_barrier_eV": {"HSE06": 0.27, "DD-r²SCAN": 0.19, "HISS": 0.32}, "no_cross_section": "No usable electron–phonon coupling was obtained."}, "hole_capture": {"reaction": "Si_Ga–O_i(0) + h⁺ → Si_Ga–O_i(+1)", "centre": "neutral", "energy_released_eV": {"HSE06": 1.92, "DD-r²SCAN": 2.36, "HISS": 2.56, "r²SCAN": 0.69}, "barrier_on_the_curves_eV": {"HSE06": 0.07, "DD-r²SCAN": 0.02, "HISS": 0.04}, "Marcus's_barrier_eV": {"HSE06": 0.08, "DD-r²SCAN": 0.07, "HISS": 0.08}, "no_cross_section": "No usable electron–phonon coupling was obtained."}, "agreement_between_methods": {"the_level_lies": {"in the gap's upper half": "HSE06, DD-r²SCAN and HISS", "in the gap's lower half": "r²SCAN"}, "the_lower_barrier_on_the_curves_is": {"the hole's": "DD-r²SCAN, HISS and r²SCAN"}, "the_electron's_capture_is": {"not inverted": "HSE06, DD-r²SCAN, HISS and r²SCAN"}, "the_hole's_capture_is": {"not inverted": "HSE06, DD-r²SCAN, HISS and r²SCAN"}, "range_of_λ_among_the_hybrids_as_percent_of_its_mean": 24}, "atoms_in_HSE06": {"orbital_that_takes_the_carrier": "By Löwdin's projections at x = 0.5 and one k-point, which can make like atoms differ, it has 45% on O1 (mostly p) and 41% on O2 (mostly p), and 1% on the half of the atoms that is furthest from the defect.", "bonds_and_near_distances_that_change_most_Å_from_+1_to_0": ["O1–O2 1.456 → 2.019", "Ga1–O2 1.918 → 1.828", "Zn1–O1 2.007 → 1.928", "Ga2–O9 2.171 → 2.250", "Si1–O2 1.776 → 1.700", "O1–Si1 1.764 → 1.696"], "columns": "atom | place at x = 0, in Å from the defect's middle | move to x = 1, in Å | moments at x = 0 and 1, in μB | Bader charges likewise", "nearest_atoms": ["O1 | -0.84 0.08 -0.25 | -0.02 -0.45 -0.04 | 0.00 0.49 | -0.81 -1.15", "Si1 | 0.84 -0.08 0.25 | -0.11 0.04 -0.08 | 0.00 0.01 | 3.31 3.32", "O2 | -0.17 1.35 -0.04 | 0.13 0.11 -0.06 | 0.00 0.39 | -0.84 -1.24", "O3 | 2.24 0.71 -0.10 | -0.01 -0.03 -0.06 | 0.00 0.01 | -1.53 -1.50", "O4 | 0.91 -1.71 -0.11 | 0.09 -0.01 -0.01 | 0.00 0.02 | -1.51 -1.48", "O5 | 0.73 -0.04 1.92 | 0.00 0.01 -0.03 | 0.00 0.00 | -1.51 -1.49", "Zn1 | -2.81 -0.12 0.12 | 0.07 0.00 -0.04 | 0.00 0.00 | 1.36 1.36", "Zn2 | -0.94 0.93 -2.64 | 0.01 -0.01 0.10 | 0.00 0.00 | 1.36 1.37", "O6 | 0.78 0.06 -2.31 | 0.01 -0.02 -0.07 | 0.00 0.00 | -1.32 -1.33", "O7 | -2.68 -0.02 -2.30 | -0.01 0.00 -0.01 | 0.00 0.00 | -1.33 -1.34", "O8 | -2.67 -1.99 -0.35 | -0.08 -0.06 -0.03 | 0.00 0.02 | -1.33 -1.33", "Ga1 | -0.92 3.12 0.02 | 0.04 -0.04 -0.01 | 0.00 0.01 | 2.00 2.00", "Ga2 | -4.28 -2.88 -0.06 | -0.04 -0.03 0.03 | 0.00 0.00 | 1.99 1.98", "O9 | -4.23 -2.83 -2.23 | -0.04 -0.02 -0.05 | 0.00 0.00 | -1.34 -1.34"]}, "curves_in_HSE06": {"columns": "x | Q in u½Å | the cell's energy in eV above its own minimum, of Si_Ga–O_i(+1) | of Si_Ga–O_i(0). Brackets mark a point that the curve leaves out, as one charge's electrons are changing their state there or before it, and a dash one that wasn't obtained.", "points": ["-0.54 | -1.92 | 2.655 | (4.321)", "-0.43 | -1.50 | 1.445 | (3.115)", "-0.30 | -1.06 | 0.632 | (2.307)", "-0.19 | -0.67 | 0.227 | (1.905)", "0.00 | 0.00 | 0.000 | (1.683)", "0.25 | 0.88 | 0.271 | (1.852)", "0.50 | 1.76 | 0.879 | 0.786", "0.75 | 2.64 | 1.581 | 0.175", "1.00 | 3.52 | 2.180 | 0.000", "1.22 | 4.29 | 2.560 | 0.107", "1.53 | 5.38 | (3.003) | 0.543", "1.89 | 6.67 | (3.773) | 1.400", "2.22 | 7.83 | – | 2.845"]}, "host_crystal": {"primitive_cell_Å": ["6.6346 0.0248 0.0275", "-1.6479 2.8543 0.0000", "1.6985 0.9806 8.6074"], "supercell_matrix": [[-2, -3, 1], [0, 3, -1], [-1, -3, -1]], "nearest_image_Å": 13.2, "means_over_directions_in_r²SCAN": {"optical_permittivity": 4.05, "static_permittivity": 11.9, "mean_longitudinal_optical_phonon_meV": 70}, "masses_of_one_band_and_valley_in_HSE06": {"electron": {"density_of_states": 0.25, "harmonic_mean": 0.25}, "hole": {"density_of_states": 2.1, "harmonic_mean": 1.7}}}, "notes_on_the_results": {"notes_with_values_in_HSE06_unless_they_name_another_method": ["This Si_Ga–O_i(+1) lies 0.66 eV above the lowest that was found at that charge, and so is metastable. The level between the two charges' lowest states is at 2.58 eV from the valence band's edge.", "At the other charge's structure Si_Ga–O_i(+1) has a lower electronic state than the one whose values are given: by 0.13 eV in HSE06 (net spin 0 μB), 0.34 eV in DD-r²SCAN (net spin 0 μB), 0.39 eV in HISS (net spin 0 μB) and 0.16 eV in r²SCAN (net spin 0 μB).", "Si_Ga–O_i(0) is never the lowest charge (a negative U), by at least 0.46 eV: +1 and -1 are equal at 2.12 eV from the valence band's edge.", "In r²SCAN an atom moves by over 0.6 Å, so one straight vibration describes the change only roughly."]}, "run_times": ["HSE06 relaxation and search for lower electronic states in our DFT code, 4 runs (169 atoms): 22 to 29 s each on one H100.", "HSE06 in our DFT code: both charges' relaxations, the points of both curves, and the searches for lower electronic states (169 atoms): 289 s on one H100.", "HSE06 relaxation of the perfect supercell, and band edges in the primitive cell, in our DFT code (168 atoms): 20 s on one H200.", "HSE06 electron–phonon couplings with the band edges in our DFT code (169 atoms): 128 s on one H100.", "DD-r²SCAN in our DFT code: both charges' relaxations, the points of both curves, and the searches for lower electronic states (169 atoms): 333 s on one H100.", "DD-r²SCAN relaxation of the perfect supercell, and band edges in the primitive cell, in our DFT code (168 atoms): 27 s on one H200.", "HISS in our DFT code: both charges' relaxations, the points of both curves, and the searches for lower electronic states (169 atoms): 346 s on one H100.", "HISS relaxation of the perfect supercell, and band edges in the primitive cell, in our DFT code (168 atoms): 41 s on one H200.", "r²SCAN in our DFT code: both charges' relaxations, the points of both curves, and the searches for lower electronic states (169 atoms): 1,264 s on 32 vCPUs (Intel Xeon 6975P-C).", "r²SCAN relaxation of the perfect supercell, and band edges in the primitive cell, in our DFT code (168 atoms): 18 s on 32 vCPUs (AMD EPYC)."]}